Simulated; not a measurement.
{"series": "Capture at the levels of Sn_Al in α-Al₂O₃", "what_changes": "the charge", "about": "These values are gathered from the members' own records, and the series may have further members that aren't given here. A pair of members is compared in the methods that have both. The methods disagree on it if two put it in opposite orders, each by more than any stated margin, and it's otherwise too close to tell if one is within that margin. Signs are counted likewise. A percentage is null where the mean size is within the margin. Agreement between methods doesn't show that they're right.", "quantities": [{"quantity": "the level above the valence band, in eV", "methods_and_checks": ["DFT, in supercells of 120 to 224 sites, with the screened hybrid HSE06, r²SCAN with 1/ε∞ of exact exchange (DD-r²SCAN), the middle-range hybrid HISS and plain r²SCAN. Each has its own band edges and its own curves, along the line between the two charges' minima. A small v is a vacancy. HSE06's levels passed their lab check, missing 55 measured ones, mostly in Si, Ge and GaN, by 0.13 eV on average (10% of the gap), while HISS's and r²SCAN's failed it. HSE06's differences within a host missed by 0.14 eV, nearly their own mean size, its only three in oxides were about 0.4 eV too shallow, and no gate oxide or silicon nitride was checked."], "members": [{"member": "(+1/0)", "note": "0 is never the stable charge.", "HSE06": 5.95, "DD-r²SCAN": 7.19, "HISS": 6.82, "r²SCAN": 5.13}, {"member": "(0/-1)", "note": "0 is never the stable charge.", "HSE06": 5.7, "DD-r²SCAN": 6.95, "HISS": 6.47, "r²SCAN": 4.98}], "agreement": {"margin": 0.03, "all methods": {"on_each_member's_sign": {"agree": 2, "disagree": 0}, "on_each_pair's_order": {"disagree": 0}}, "DD-r²SCAN against HSE06": {"on_each_member's_sign": {"agree": 2, "disagree": 0}, "on_each_pair's_order": {"disagree": 0}, "mean_difference": 1.25, "mean_absolute_difference_as_percent_of_the_mean_size": 21.4, "mean_absolute_difference_in_changes_between_members_as_percent_of_their_mean_size": 4.0}, "HISS against HSE06": {"on_each_member's_sign": {"agree": 2, "disagree": 0}, "on_each_pair's_order": {"disagree": 0}, "mean_difference": 0.82, "mean_absolute_difference_as_percent_of_the_mean_size": 14.1, "mean_absolute_difference_in_changes_between_members_as_percent_of_their_mean_size": 40.0}, "r²SCAN against HSE06": {"on_each_member's_sign": {"agree": 2, "disagree": 0}, "on_each_pair's_order": {"disagree": 0}, "mean_difference": -0.77, "mean_absolute_difference_as_percent_of_the_mean_size": 13.2, "mean_absolute_difference_in_changes_between_members_as_percent_of_their_mean_size": 40.0}}}, {"quantity": "the mean of the two charges' relaxation energies, in eV", "methods_and_checks": ["DFT, in supercells of 120 to 224 sites, with the screened hybrid HSE06, r²SCAN with 1/ε∞ of exact exchange (DD-r²SCAN), the middle-range hybrid HISS and plain r²SCAN. Each has its own band edges and its own curves, along the line between the two charges' minima. A small v is a vacancy. These missed their lab check: 20 in HSE06, mostly in GaN, were too large by 0.17 eV on average (53% of their mean), as an offset and not a factor, though changes within a host were good to 28%."], "members": [{"member": "(+1/0)", "note": "0 is never the stable charge.", "HSE06": 1.78, "DD-r²SCAN": 1.97, "HISS": 1.99, "r²SCAN": 1.73}, {"member": "(0/-1)", "note": "0 is never the stable charge.", "HSE06": 1.54, "DD-r²SCAN": 1.65, "HISS": 1.68, "r²SCAN": 1.48}], "agreement": {"margin": 0.03, "all methods": {"on_each_member's_sign": {"agree": 2, "disagree": 0}, "on_each_pair's_order": {"disagree": 0}}, "DD-r²SCAN against HSE06": {"on_each_member's_sign": {"agree": 2, "disagree": 0}, "on_each_pair's_order": {"disagree": 0}, "mean_difference": 0.15, "mean_absolute_difference_as_percent_of_the_mean_size": 9.0, "mean_absolute_difference_in_changes_between_members_as_percent_of_their_mean_size": 33.3}, "HISS against HSE06": {"on_each_member's_sign": {"agree": 2, "disagree": 0}, "on_each_pair's_order": {"disagree": 0}, "mean_difference": 0.175, "mean_absolute_difference_as_percent_of_the_mean_size": 10.5, "mean_absolute_difference_in_changes_between_members_as_percent_of_their_mean_size": 29.2}, "r²SCAN against HSE06": {"on_each_member's_sign": {"agree": 2, "disagree": 0}, "on_each_pair's_order": {"disagree": 0}, "mean_difference": -0.055, "mean_absolute_difference_as_percent_of_the_mean_size": 3.3, "mean_absolute_difference_in_changes_between_members_as_percent_of_their_mean_size": 4.2}}}, {"quantity": "the classical barrier to capturing an electron, in eV, where the level is in the gap and the curves give one under 2.5", "methods_and_checks": ["DFT, in supercells of 120 to 224 sites, with the screened hybrid HSE06, r²SCAN with 1/ε∞ of exact exchange (DD-r²SCAN), the middle-range hybrid HISS and plain r²SCAN. Each has its own band edges and its own curves, along the line between the two charges' minima. A small v is a vacancy. These missed their lab check: half of 16 in HSE06 were 0.12 to 2.3 eV where the measured activation energy is under 0.09, so a high one doesn't show that the real capture is slow."], "members": [{"member": "(+1/0)", "note": "0 is never the stable charge. HSE06's, DD-r²SCAN's, HISS's and r²SCAN's rest on an extended curve.", "HSE06": 0.03, "HISS": 0.05, "r²SCAN": 0.02}, {"member": "(0/-1)", "note": "0 is never the stable charge.", "r²SCAN": 0.09}]}]}